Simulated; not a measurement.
{"formula": "W2C", "space_group": "Pbcn", "property": "dilute substitutional solute", "of": {"solute": "Ta", "on_the_site_of": "W"}, "method": {"name": "r²SCAN supercell, relaxed in a fixed cell and corrected for its strain", "program": "dft", "known_error": "In pure non-magnetic metals, plain r²SCAN missed 22 measured heats of solution by 0.13 eV on average and up to 0.5, 32 changes of volume by 0.6 Å³ and up to 3.8, with transition metals' the worst, and 18 bindings with a vacancy by 0.07 eV and up to 0.2, and all three heats at saturation were 0.3 to 0.7 eV too high; no compound was checked."}, "notes": ["One atom of Ta took the place of one of W in a supercell of 48 atoms that repeats every 9.3 Å, and the atoms were relaxed in the fixed cell.", "No site between the atoms was calculated. Each relaxation kept its starting symmetry, so a lower form with less would have been missed. Zero-point motion and the entropy of vibrations are left out.", "The values leave out spin–orbit coupling."], "values": {"replaces": "W", "heat_of_solution_from_its_element_eV": -1.17, "chemical_potential_of_the_replaced_atom_for_that_heat_from_its_element_eV": 0.0, "heat_of_solution_at_saturation_eV": -0.15, "change_of_volume_Å3_per_solute_atom": 1.7}, "structure": {"cell": {"a": 4.716, "b": 6.079, "c": 5.207}, "sites": [["W", "8d", 0.244, 0.1232, 0.0811], ["C", "4c", 0, 0.3788, 0.25]], "relaxed_in": "r²SCAN", "starting_structure": "a calculated one from the Materials Project"}, "ground_state": {"method": "r²SCAN", "program": "dft", "energy_above_hull_meV_per_atom": 110, "magnetic_order": "none"}, "notes_on_the_results": {"notes": ["Its heat of solution on W is −1.17 eV, counted from bcc Ta (space group Im-3m), so dissolving it gives off heat. That is for the growth of the host that favours the solute most, with a chemical potential, counted from the element at 0 K, of 0.00 eV for W, in equilibrium with solid WC from the Materials Project. At saturation the heat on W is −0.15 eV, with chemical potentials, counted from the elements at 0 K, of −1.02 eV for Ta and 0.00 eV for W, in equilibrium with elemental W and solid TaC from the Materials Project. With little or no cost even then, it may dissolve far beyond the dilute limit, or form a compound that isn't listed. The other elements' sites weren't calculated, and may be cheaper. The host lies 110 meV per atom above its competing phases, which set the chemical potentials. Its own atoms' are on average that much higher, and one element's may be several times that, which would shift the heats.", "Relaxing moves the nearest atoms: 3 C by 0.03 Å outwards on average. By the cell's stress and the host's bulk modulus, each atom of Ta would swell the crystal by 1.7 Å³, or 13% of a mean atom's volume. The Ta has next to no moment."]}, "run_times": {"this_property": ["Choice of a supercell: 2 s on 16 vCPUs (AMD EPYC).", "r²SCAN single point, 5 runs: from 10 s (12 atoms, 1,024 k-points) to 4.7 min (48 atoms, 256 k-points) on 16 vCPUs (AMD EPYC), summing to 6.4 min.", "r²SCAN relaxation in a fixed cell, 2 runs (48 atoms, 3×3×3 k-mesh): 41 s (4 steps) and 47 s (5 steps) on 16 vCPUs (AMD EPYC).", "Together these used 2.1 vCPU-hours.", "Its runs, timed or not, include those on the perfect crystal, but not any shared ones behind its elements' energies and its competing phases."]}}